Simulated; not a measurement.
{"material": "amorphous Hf₀.₈P₀.₂O₂.₁ on Ge", "family": "amorphous insulators on silicon, germanium and other cubic channels", "design": {"channel": "Ge", "host": "Hf", "guest": "P", "share": 0.2, "nitrogen": 0}, "what": "one cell of amorphous Hf₀.₈P₀.₂O₂.₁", "formula": "Hf24O63P6", "method": "Quenched from the melt with the learned potential PET-MAD, which also gave the vibrations, and relaxed with its cell in r²SCAN (our DFT code). The gap with vibrations is from one snapshot, so its difference from the gap at rest is noisy. A gap is at Γ. It passes over one filled level for every 20 anions, and up to as many empty ones that are spread over fewer than ten atoms. The optical permittivity is from r²SCAN in VASP.", "check_against_measurements": {"summary": "This method failed its check, against internal photoemission from one group on 12 channels and photoemission from seven groups on silicon. Between channels, a change in the insulator's conduction edge over the channel's valence edge was 0.68 eV off (root mean square), where 0.5 was allowed and predicting no change gives 0.70. A change of insulator was 0.69 eV off for electrons, against 0.64, and 0.87 for holes, against 0.92. Without silica, both were about twice as far off as predicting no change. Against internal photoemission, the conduction edges of insulators other than silica lay 0.5 eV too low on silicon, on average, and 0.5 eV too high on germanium. Barriers for holes were 0.7 eV too high on average, and Al₂O₃'s and HfO₂'s on silicon 0.9 to 2.3 eV too high. Nine of the alloy channels weren't compared, SiGe among them. The channel's gap, which the barrier for electrons subtracts, is unchecked, as are the density, the permittivity and the bonds.", "properties": {}}, "caveats": ["By our own rule, a cell is partly crystallised if its cations' strongest Bragg peak is over half a perfect crystal's. Glassy ones have 0.15 to 0.4 of it, and some lie between.", "The hybrid's gaps of these glasses can miss those of real films by about 2 eV either way. Silica's is 9.9 eV against a measured 8.9 (Afanas'ev and Stesmans, 2000)."], "quench_ps": 13.8, "partly_crystallised": false, "density_g_cm3": 6.754, "optical_permittivity_zz": 3.32, "gap_ev": {"r2scan": 4.725, "hse06": 5.83, "dielectric_dependent_pbe0": 7.09, "dielectric_dependent_pbe0_with_vibrations": 6.596}, "cations": {"Hf": {"anions_around": 5.833, "median_bond_angstrom": 2.083}, "P": {"anions_around": 4.0, "median_bond_angstrom": 1.536}}, "largest_force_left_ev_angstrom": 0.048, "structure_from_learned_potential": {"lattice_angstrom": [[11.038, 0.0, 0.0], [0.0, 11.038, 0.0], [0.0, 0.0, 11.038]], "sites_fractional": [["P", 0.3129, 0.0621, 0.5241], ["Hf", 0.2633, 0.7917, 0.6612], ["O", 0.6606, 0.4083, 0.8987], ["Hf", 0.9965, 0.1548, 0.1549], ["O", 0.6398, 0.4702, 0.5313], ["O", 0.6227, 0.2251, 0.329], ["O", 0.3321, 0.9263, 0.5554], ["Hf", 0.1809, 0.5408, 0.843], ["O", 0.3888, 0.1202, 0.2259], ["O", 0.4586, 0.2131, 0.8736], ["O", 0.2639, 0.6643, 0.934], ["O", 0.2815, 0.1252, 0.6427], ["Hf", 0.3614, 0.066, 0.8061], ["O", 0.0228, 0.2521, 0.2983], ["O", 0.3796, 0.6954, 0.1526], ["O", 0.6436, 0.7346, 0.6291], ["O", 0.7585, 0.8457, 0.844], ["O", 0.2109, 0.8952, 0.0876], ["O", 0.4805, 0.4967, 0.7344], ["O", 0.4143, 0.4151, 0.2626], ["Hf", 0.2364, 0.5178, 0.5057], ["O", 0.2209, 0.0699, 0.421], ["Hf", 0.8359, 0.4217, 0.8444], ["O", 0.5373, 0.6932, 0.4214], ["Hf", 0.3378, 0.5128, 0.139], ["O", 0.5185, 0.7973, 0.9425], ["P", 0.9576, 0.8674, 0.6405], ["O", 0.8413, 0.4289, 0.0385], ["O", 0.1837, 0.1527, 0.1266], ["O", 0.4084, 0.9099, 0.2932], ["Hf", 0.4751, 0.3997, 0.8772], ["P", 0.6792, 0.1991, 0.1997], ["P", 0.808, 0.753, 0.2056], ["Hf", 0.9979, 0.1239, 0.8435], ["O", 0.0565, 0.6966, 0.1302], ["O", 0.8898, 0.2568, 0.7973], ["Hf", 0.235, 0.0037, 0.2436], ["O", 0.8423, 0.389, 0.4705], ["O", 0.9623, 0.9811, 0.7231], ["Hf", 0.0262, 0.8748, 0.0711], ["Hf", 0.5442, 0.3997, 0.3759], ["Hf", 0.196, 0.2805, 0.9913], ["O", 0.4308, 0.7367, 0.7163], ["O", 0.8165, 0.4817, 0.6727], ["O", 0.9165, 0.7484, 0.7152], ["Hf", 0.3489, 0.8141, 0.99], ["O", 0.2758, 0.3929, 0.8507], ["O", 0.4356, 0.115, 0.4792], ["O", 0.8128, 0.191, 0.1963], ["O", 0.2503, 0.5806, 0.3128], ["O", 0.5117, 0.9908, 0.7476], ["P", 0.8543, 0.7466, 0.8457], ["Hf", 0.4991, 0.6138, 0.5944], ["O", 0.8998, 0.7448, 0.3129], ["O", 0.9669, 0.0306, 0.9914], ["O", 0.1547, 0.3616, 0.4978], ["O", 0.8466, 0.8574, 0.1254], ["O", 0.9645, 0.7734, 0.9256], ["O", 0.0431, 0.9894, 0.2209], ["Hf", 0.7091, 0.7798, 0.4588], ["O", 0.0095, 0.5021, 0.8849], ["Hf", 0.5262, 0.0368, 0.3427], ["Hf", 0.3732, 0.7365, 0.3351], ["O", 0.6864, 0.7704, 0.2653], ["O", 0.2776, 0.8928, 0.818], ["O", 0.1981, 0.8182, 0.3281], ["O", 0.3947, 0.0158, 0.9877], ["O", 0.6214, 0.2864, 0.1065], ["O", 0.0157, 0.2605, 0.0029], ["O", 0.6151, 0.0768, 0.1672], ["O", 0.3658, 0.32, 0.0565], ["O", 0.0877, 0.8373, 0.6041], ["Hf", 0.0779, 0.6816, 0.3171], ["Hf", 0.9887, 0.5332, 0.0771], ["Hf", 0.0101, 0.3935, 0.3987], ["O", 0.807, 0.6334, 0.128], ["O", 0.065, 0.5779, 0.4631], ["O", 0.2009, 0.6019, 0.677], ["O", 0.8658, 0.8741, 0.5399], ["O", 0.6537, 0.4759, 0.2606], ["O", 0.005, 0.5023, 0.2518], ["O", 0.4157, 0.4692, 0.4947], ["Hf", 0.459, 0.1617, 0.0676], ["Hf", 0.6745, 0.4888, 0.0853], ["O", 0.7992, 0.6239, 0.8701], ["Hf", 0.58, 0.8333, 0.7809], ["O", 0.805, 0.6139, 0.4848], ["P", 0.7792, 0.4923, 0.5407], ["O", 0.4956, 0.513, 0.0296], ["O", 0.1784, 0.1521, 0.8579], ["O", 0.6413, 0.9445, 0.4352], ["O", 0.1691, 0.4637, 0.0622], ["O", 0.3286, 0.6897, 0.5146]]}, "structure_after_r2scan": {"lattice_angstrom": [[11.128, -0.052, -0.176], [-0.052, 10.794, 0.067], [-0.176, 0.067, 11.216]], "sites_fractional": [["P", 0.3153, 0.0684, 0.52], ["Hf", 0.2657, 0.7903, 0.6588], ["O", 0.6582, 0.4157, 0.9036], ["Hf", 0.9968, 0.1535, 0.1678], ["O", 0.6424, 0.4665, 0.5341], ["O", 0.6316, 0.2175, 0.3299], ["O", 0.3324, 0.9308, 0.5565], ["Hf", 0.1801, 0.5388, 0.8374], ["O", 0.3916, 0.1097, 0.22], ["O", 0.4635, 0.2134, 0.8764], ["O", 0.258, 0.6776, 0.9122], ["O", 0.2886, 0.1359, 0.6355], ["Hf", 0.3629, 0.0703, 0.7994], ["O", 0.015, 0.2299, 0.3214], ["O", 0.3794, 0.6936, 0.1505], ["O", 0.642, 0.7339, 0.6329], ["O", 0.759, 0.8594, 0.8324], ["O", 0.2113, 0.8912, 0.0858], ["O", 0.4822, 0.4913, 0.7299], ["O", 0.4185, 0.3983, 0.2665], ["Hf", 0.2391, 0.512, 0.5041], ["O", 0.2225, 0.0721, 0.4167], ["Hf", 0.8302, 0.4327, 0.852], ["O", 0.5412, 0.6873, 0.4168], ["Hf", 0.3473, 0.5046, 0.1444], ["O", 0.5153, 0.7983, 0.9371], ["P", 0.9592, 0.8693, 0.6266], ["O", 0.8367, 0.4522, 0.0421], ["O", 0.1804, 0.1479, 0.1322], ["O", 0.4071, 0.9047, 0.3046], ["Hf", 0.4743, 0.401, 0.8769], ["P", 0.6805, 0.1925, 0.2015], ["P", 0.7954, 0.7671, 0.2042], ["Hf", 0.9909, 0.1137, 0.8346], ["O", 0.0497, 0.6826, 0.1177], ["O", 0.8935, 0.2606, 0.8246], ["Hf", 0.2353, 0.9958, 0.2454], ["O", 0.8444, 0.39, 0.4783], ["O", 0.9596, 0.9882, 0.7027], ["Hf", 0.027, 0.8706, 0.0684], ["Hf", 0.5483, 0.3916, 0.3809], ["Hf", 0.1952, 0.2768, 0.9998], ["O", 0.4321, 0.7357, 0.7123], ["O", 0.8165, 0.4781, 0.6774], ["O", 0.9096, 0.7554, 0.7044], ["Hf", 0.3486, 0.8154, 0.9881], ["O", 0.2795, 0.393, 0.854], ["O", 0.4352, 0.1232, 0.4718], ["O", 0.8127, 0.1869, 0.1929], ["O", 0.2537, 0.5696, 0.3103], ["O", 0.5109, 0.9971, 0.7479], ["P", 0.8564, 0.761, 0.8347], ["Hf", 0.5, 0.6111, 0.5935], ["O", 0.8967, 0.7213, 0.2919], ["O", 0.9741, 0.0441, 0.994], ["O", 0.1537, 0.354, 0.5046], ["O", 0.8493, 0.8598, 0.1174], ["O", 0.9685, 0.7994, 0.9077], ["O", 0.045, 0.9789, 0.2201], ["Hf", 0.7038, 0.7855, 0.4669], ["O", 0.0119, 0.4993, 0.8843], ["Hf", 0.5285, 0.0329, 0.3483], ["Hf", 0.3727, 0.7272, 0.3345], ["O", 0.7021, 0.8253, 0.2824], ["O", 0.2777, 0.8999, 0.8075], ["O", 0.1979, 0.8082, 0.3209], ["O", 0.389, 0.0142, 0.9815], ["O", 0.6211, 0.2815, 0.109], ["O", 0.026, 0.3035, 0.0561], ["O", 0.6163, 0.0667, 0.1734], ["O", 0.3656, 0.3094, 0.0592], ["O", 0.0883, 0.8364, 0.6017], ["Hf", 0.0748, 0.6698, 0.3048], ["Hf", 0.0082, 0.4994, 0.0765], ["Hf", 0.0083, 0.3833, 0.4063], ["O", 0.7361, 0.6623, 0.1307], ["O", 0.0694, 0.5741, 0.4563], ["O", 0.2041, 0.5954, 0.6715], ["O", 0.8721, 0.8759, 0.5212], ["O", 0.6535, 0.468, 0.2663], ["O", 0.0162, 0.483, 0.253], ["O", 0.4174, 0.4654, 0.4913], ["Hf", 0.4628, 0.1541, 0.0683], ["Hf", 0.6682, 0.4934, 0.0922], ["O", 0.8063, 0.6352, 0.8648], ["Hf", 0.5771, 0.8352, 0.7803], ["O", 0.8044, 0.6188, 0.4933], ["P", 0.7804, 0.4925, 0.5461], ["O", 0.4916, 0.5109, 0.0312], ["O", 0.1628, 0.1605, 0.8602], ["O", 0.6244, 0.9479, 0.4681], ["O", 0.191, 0.4698, 0.053], ["O", 0.3317, 0.6887, 0.5123]]}, "run_times": ["r²SCAN and HSE06 on the channel's crystal in our DFT code (8 atoms): 44 s on 16 vCPUs (Intel Xeon).", "melt, quench and vibrations of the glass with PET-MAD, 6 runs (93 atoms): 1,009 to 1,897 s each on 4 vCPUs (AMD EPYC, Intel Xeon).", "r²SCAN relaxation of the glass in our DFT code, 6 runs (93 atoms): 113 to 845 s each on 16 vCPUs (AMD EPYC).", "levels of the glass in our DFT code, once with HSE06 and twice with dielectric-dependent PBE0, 6 runs (93 atoms): 370 to 1,429 s each on 16 vCPUs (AMD EPYC, Intel Xeon).", "melt and quench of the insulator on the channel with PET-MAD, 10 runs (228 atoms): 677 to 1,354 s each on 16 vCPUs (AMD EPYC, Intel Xeon).", "r²SCAN relaxation of the stack in our DFT code, 10 runs (228 atoms): 340 to 886 s each on 16 vCPUs (AMD EPYC, Intel Xeon)."]}